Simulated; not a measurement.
{"formula": "K3FeO3", "space_group": "C2/m", "property": "refractive index and optical absorption", "method": {"name": "r²SCAN+U by independent particles, moved to HSE06's gap, without excitons, local fields, phonons or spin–orbit coupling", "program": "dft", "known_error": "We have no test on magnets, and in our tests on 54 other crystals with direct gaps over 1.2 eV, it missed the refractive index measured below the gap by 3% on average."}, "notes": ["In a magnet one shift for all transitions is crude, and those within an ion's own shell, which colour many such crystals, are missing.", "The onsets share the error of HSE06's gap. In our tests on 44 magnetic insulators of 3d metals, HSE06 missed the measured gap, mostly an edge of absorption, by 0.7 eV on average, and was usually too wide.", "The remaining notes are on the crystal's structure and ground state.", "A real form can lie above another if it is made at high pressure or temperature. DFT can also misrank two forms, as r²SCAN puts rutile above anatase, and hcp Co above bcc.", "In our tests on oxides, the gap in r²SCAN with a U missed measured ones by 0.5 eV on average, and was about as often too wide as too narrow.", "r²SCAN+U can choose the wrong magnetic order, or give one to a crystal that really has none."], "values": {"refractive_index_at_long_wavelengths": 1.72, "electronic_permittivity": 2.97, "refractive_index_at_589_nm": 1.76, "refractive_index_at_589_nm_by_polarisation": {"at 33° from c": 1.7, "along b": 1.78, "at 45° from a": 1.81}, "birefringence_at_long_wavelengths": 0.097, "birefringence_at_589_nm": 0.115, "abbe_number": 23, "onset_of_direct_absorption_at_1_per_μm_eV": 3.84, "onset_above_band_gap_eV": 0.19, "onset_of_direct_absorption_at_10_per_μm_eV": 4.32, "direct_absorption_at_589_nm_per_μm": 0, "efficiency_of_an_ideal_solar_cell_0.5_μm_thick_by_direct_absorption_percent": 0.4}, "structure": {"cell": {"a": 7.137, "b": 11.074, "c": 6.473, "beta": 102.05}, "sites": [["K", "4g", 0, 0.1885, 0], ["K", "4h", 0, 0.2606, 0.5], ["K", "4i", 0.3736, 0, 0.1457], ["Fe", "4i", 0.1702, 0, 0.6436], ["O", "4i", 0.0978, 0, 0.3353], ["O", "8j", 0.2057, 0.3624, 0.2344]], "relaxed_in": "r²SCAN+U (U = 2.5 eV on Fe)", "starting_structure": "a measured one from the Crystallography Open Database"}, "ground_state": {"method": "r²SCAN+U", "program": "dft", "energy_above_hull_meV_per_atom": 10, "magnetic_order": "antiferromagnetic"}, "notes_on_the_results": {"notes": ["Every transition is moved up by 0.96 eV, which makes the least direct gap 3.65 eV, as in HSE06. That is also its band gap.", "The transition across r²SCAN+U's least direct gap, at Γ, is weak: its Kane energy 2|p|²/m is 0.25 eV, as a mean over polarisations. No transition at that point up to 3.0 eV higher has a mean Kane energy of 1 eV.", "Some polarisation reaches 1 per μm at 3.68 eV, and at 4.29 eV all of them do, a spread of 0.61 eV. The first polarisation lies along b and the last along b, 0° apart.", "Up to 11 eV, the mean ε₂, smoothed, has 5 peaks, of which the lowest in energy and the most prominent are 1.1 at 4.4 eV, 3.2 at 5.4 eV, 2.9 at 7.0 eV and 3.0 at 7.6 eV.", "The remaining notes are on the crystal's structure and ground state.", "The crystal lies 10 meV per atom above another structure of this formula, one built by analogy in space group Cmc2_1."]}, "run_times": {"this_property": ["HSE06 single point with band energies (14 atoms, 30 k-points, bands at 4 k-points, spin-polarised): 57 s on 16 vCPUs (AMD EPYC).", "r²SCAN+U single point with independent-particle optics, 2 runs (14 atoms, 160 k-points, spin-polarised): 48 s (1 k-point for the optics, 35 empty bands) and 10 min (60 empty bands) on 16 vCPUs (AMD EPYC).", "Together these used 3.2 vCPU-hours."]}}